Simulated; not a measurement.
{"formula": "MgVSi2O6", "space_group": "C2/c", "property": "magnetocrystalline anisotropy and orbital moments", "method": {"name": "r²SCAN with spin–orbit coupling, in the projected form, by second variation", "program": "dft", "known_error": "On insulators with first-row d³ or high-spin d⁵ ions in our tests, it missed the measured anisotropy by up to 0.35 meV per magnetic atom. On eight of those in the DFT code, second variation missed by up to 0.13 meV, which was half of that crystal's measured value, and gave the wrong sign for one with a tiny anisotropy. r²SCAN has no unique form for spins that can tilt. On 60 random magnets with small cells, in the DFT code but with older PAW data and coarser k-meshes, the spin–orbit part in its multicollinear form, which we trust less, differed from the projected form's by a median of 21%, and had the other sign for 6. In the projected form, second variation came within 10% of self-consistent runs for 56 of the 58 of those that had both."}, "notes": ["Spin–orbit coupling is added to the collinear state by second variation. In r²SCAN the spin moments within atomic spheres are V ±2.19 μB. This calculation leaves out the U, so its moments and gap differ from the ground state's. Without spin–orbit coupling, and on a rough k-mesh, the gap is about 1.7 eV.", "The anisotropy is for 0 K, and includes the dipolar energy. We haven't tested the orbital moments against measurements.", "The remaining notes are on the crystal's structure and ground state.", "In our tests on oxides, the gap in r²SCAN with a U missed measured ones by 0.5 eV on average, and was about as often too wide as too narrow.", "r²SCAN+U can choose the wrong magnetic order, or give one to a crystal that really has none."], "caution": "Some of these results are doubtful; see the notes after them.", "values": {"anisotropy_constant_MJ_per_m3": 0.036, "anisotropy_energy_meV_per_magnetic_atom": 0.025, "easy_axis": "[1 0 0.63]", "hard_axis": "[0.02 0 1]", "direction_is_clear_of_the_known_error": false, "orbital_moments_μB": {"spins along [1 0 0.63]": {"V": -0.025}, "spins along b": {"V": -0.024}}}, "structure": {"cell": {"a": 10.124, "b": 8.864, "c": 5.326, "beta": 111.87}, "sites": [["Mg", "4e", 0, 0.263, 0.25], ["V", "4e", 0, 0.9098, 0.25], ["Si", "8f", 0.2056, 0.4102, 0.697], ["O", "8f", 0.1184, 0.2569, 0.6509], ["O", "8f", 0.1226, 0.0982, 0.1743], ["O", "8f", 0.1524, 0.5297, 0.8779]], "relaxed_in": "r²SCAN+U (U = 1 eV on V)", "starting_structure": "a calculated one from the Materials Project"}, "ground_state": {"method": "r²SCAN+U", "program": "dft", "energy_above_hull_meV_per_atom": 21, "magnetic_order": "antiferromagnetic"}, "notes_on_the_results": {"notes": ["In the calculated order, spins are opposed in all of the V–V pairs at 3.11 Å. The real crystal's pattern can be another.", "The easiest direction comes out as [1 0 0.63]. Spins along b cost 0.0249 meV per magnetic atom more, and along [0.02 0 1], the hardest, 0.0267. The barrier between the first two is K = 0.0360 MJ/m³, to within about 0.0002 from the k-points and their smearing. K is less than semilocal functionals usually miss by in an insulator, so which direction is easier isn't settled.", "In meV per magnetic atom, the energy along b less that along [1 0 0.63] is made of +0.0166 from spin–orbit coupling in second variation and +0.0083 from the dipolar fields between the atoms (without a sample's shape). Half the change in each element's spin–orbit energy is Mg +0.0000, V +0.0169, Si −0.0001, O −0.0001. That splits what two elements cause together equally between them, and would add up to the first part if second order were exact.", "Orbital moments are means over a site's atoms, projected on orthogonalised (Löwdin) atomic orbitals, in second variation, and positive where parallel to the atom's spin.", "The dipolar part is summed over the spin density of the run without spin–orbit coupling. It leaves out each atom's field on itself, taking an atom to be all the points that lie nearest to it. With touching spheres as the atoms, it would be +0.0123 meV per magnetic atom, in place of +0.0083.", "In its projected form, r²SCAN sees the spin density only along the direction that is being tested, so a tilt of the spins away from that direction has no exchange field.", "The finest k-mesh has 360 points, with a smearing of 0.05 eV. The directions are compared by their free energies at that smearing. The PAW data and the cutoff, of 594 eV, are the defaults of the DFT code.", "The remaining notes are on the crystal's structure and ground state.", "The crystal's relaxation moved far from the starting structure."]}, "run_times": {"this_property": ["r²SCAN single point (20 atoms, 45 k-points, spin-polarised): 54 s on 4 vCPUs (Intel Xeon).", "NumPy and SciPy, dipolar sum over the spin density: 34 s on 4 vCPUs (Intel Xeon).", "r²SCAN single point with force-theorem magnetic anisotropy, continued from the converged state (20 atoms, 45 k-points, 360-point k-mesh for the non-self-consistent bands, spin-polarised): 9.4 min on 4 vCPUs (Intel Xeon).", "Together these used 44 vCPU-minutes."]}}